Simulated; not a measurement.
{"series": "TaH3Cp2* → TaH3(Cp)* + (Cp)* (Cp is cyclopentadienyl, C5H5), on the clean faces of conductors", "what_changes": "the face", "about": "These values are gathered from the members' own records, and the series may have further members that aren't given here. A pair of members is compared in the methods that have both. The methods disagree on it if two put it in opposite orders, each by more than any stated margin, and it's otherwise too close to tell if one is within that margin. Signs are counted likewise. A percentage is null where the mean size is within the margin. Agreement between methods doesn't show that they're right.", "quantities": [{"quantity": "the reaction's energy, in eV", "methods_and_checks": ["Plane-wave PAW DFT. rev-vdW-DF2 made the structures and vibrations, from starts that learned potentials proposed, and r²SCAN+rVV10, optB88-vdW and RPBE are single points on those structures. optB88-vdW is close kin to rev-vdW-DF2, so their agreement shows little, and RPBE has no dispersion, so it binds large fragments too weakly. A star marks what is adsorbed. Each fragment is alone in its cell on a clean face, where a film that grows is crowded and rough. Energies are electronic, with no zero-point energy unless they say so. Against 9 binding energies of H, O and small molecules on Ru, Rh and Ir, derived from measurements, the mean absolute error was 0.33 eV (29% of the mean size) in rev-vdW-DF2, 0.49 (43%) in r²SCAN+rVV10, 0.33 (29%) in optB88-vdW and 0.29 (25%) in RPBE. In rev-vdW-DF2, all of them were too strong. RPBE's error is mostly that of NH₃ and two alkanes, which it binds too weakly or not at all. In rev-vdW-DF2, 7 differences between them of over 0.2 eV (0.61 on average) were 25% off, and 100% had the right sign. So rev-vdW-DF2 missed our pass mark (0.2 eV and 25%, with differences under 50% off and 85% right in sign). Trends between faces are barely tested. No measured case had a halogen, a precursor or a large ligand, or was on Mo or a compound. In all 26 whole reactions that were checked against tabulated enthalpies (of metal halides, carbonyls and RuO₄), all four methods put the way from the gaseous precursor to the film too far uphill, by a mean 1.6 to 1.9 eV a molecule (47% to 57% of the mean size). Their spread doesn't show this error, and how it's shared among the steps is unknown."], "members": [{"member": "TaSi₂(10-12)", "note": "TaH3Cp2* is taken as it lands from the gas, with no full bond from its Ta to the slab. A form with one may be much lower, and may be the one in which it lands on another face. TaH3(Cp)* moves an atom of the slab by 1.56 Å, so it doesn't simply lie on the face as that was cut.", "rev-vdW-DF2": -1.11, "r²SCAN+rVV10": -1.23, "optB88-vdW": -0.94, "RPBE": -0.68}, {"member": "ε-TaN(10-11)", "note": "TaH3Cp2* has a ring that lies on the slab, and holds its Ta by only one carbon, so it's well on the way to splitting.", "rev-vdW-DF2": -2.09, "r²SCAN+rVV10": -2.21, "optB88-vdW": -1.98, "RPBE": -1.85}], "agreement": {"margin": 0.05, "all methods but RPBE": {"on_each_member's_sign": {"agree": 2, "disagree": 0}, "on_each_pair's_order": {"agree": 1, "disagree": 0}}, "all methods": {"on_each_member's_sign": {"agree": 2, "disagree": 0}, "on_each_pair's_order": {"agree": 1, "disagree": 0}}, "r²SCAN+rVV10 against rev-vdW-DF2": {"on_each_member's_sign": {"agree": 2, "disagree": 0}, "on_each_pair's_order": {"agree": 1, "disagree": 0}, "mean_difference": -0.12, "mean_absolute_difference_as_percent_of_the_mean_size": 7.5, "mean_absolute_difference_in_changes_between_members_as_percent_of_their_mean_size": 0.0}, "optB88-vdW against rev-vdW-DF2": {"on_each_member's_sign": {"agree": 2, "disagree": 0}, "on_each_pair's_order": {"agree": 1, "disagree": 0}, "mean_difference": 0.14, "mean_absolute_difference_as_percent_of_the_mean_size": 8.8, "mean_absolute_difference_in_changes_between_members_as_percent_of_their_mean_size": 6.1}, "RPBE against rev-vdW-DF2": {"on_each_member's_sign": {"agree": 2, "disagree": 0}, "on_each_pair's_order": {"agree": 1, "disagree": 0}, "mean_difference": 0.335, "mean_absolute_difference_as_percent_of_the_mean_size": 20.9, "mean_absolute_difference_in_changes_between_members_as_percent_of_their_mean_size": 19.4}}}, {"quantity": "the barrier, as the rise from the reactants to the highest of them, the top and the products, in eV", "methods_and_checks": ["Plane-wave PAW DFT. rev-vdW-DF2 made the structures and vibrations, from starts that learned potentials proposed, and r²SCAN+rVV10, optB88-vdW and RPBE are single points on those structures. optB88-vdW is close kin to rev-vdW-DF2, so their agreement shows little, and RPBE has no dispersion, so it binds large fragments too weakly. A star marks what is adsorbed. Each fragment is alone in its cell on a clean face, where a film that grows is crowded and rough. Energies are electronic, with no zero-point energy unless they say so. Against 15 barriers of small molecules on Ru, Rh, Ir and NiAl, derived from measurements (three are those of functionals that match molecular beams, one of them RPBE), the mean absolute error was 0.41 eV (46% of the mean size) in rev-vdW-DF2, 0.50 (55%) in r²SCAN+rVV10, 0.35 (39%) in optB88-vdW and 0.16 (18%) in RPBE. On average rev-vdW-DF2 put the 7 from the gas 0.56 eV (77%) too low, the 5 splittings on the surface 0.29 eV (31%) too low and the 3 recombinations 0.28 eV (22%) too high. In rev-vdW-DF2, 29 differences between them of over 0.2 eV (0.87 on average) were 58% off, and 86% had the right sign. So rev-vdW-DF2 missed our pass mark (0.2 eV and 25%, with differences under 50% off and 85% right in sign). RPBE met it. Trends between faces are barely tested. No measured case had a halogen, a precursor or a large ligand, or was on Mo or a silicide. In all 26 whole reactions that were checked against tabulated enthalpies (of metal halides, carbonyls and RuO₄), all four methods put the way from the gaseous precursor to the film too far uphill, by a mean 1.6 to 1.9 eV a molecule (47% to 57% of the mean size). Their spread doesn't show this error, and how it's shared among the steps is unknown."], "members": [{"member": "TaSi₂(10-12)", "note": "TaH3Cp2* is taken as it lands from the gas, with no full bond from its Ta to the slab. A form with one may be much lower, and may be the one in which it lands on another face. TaH3(Cp)* moves an atom of the slab by 1.56 Å, so it doesn't simply lie on the face as that was cut. On PET-MAD the molecule broke as it landed in 32 of 112 tries, so it probably also has a faster way to split than this one.", "rev-vdW-DF2": 0.88, "r²SCAN+rVV10": 0.94, "optB88-vdW": 0.89, "RPBE": 0.96}, {"member": "ε-TaN(10-11)", "note": "TaH3Cp2* has a ring that lies on the slab, and holds its Ta by only one carbon, so it's well on the way to splitting. On PET-MAD the molecule broke as it landed in 28 of 112 tries, so it probably also has a faster way to split than this one.", "r²SCAN+rVV10": 0.58, "optB88-vdW": 0.52, "RPBE": 0.49}]}]}